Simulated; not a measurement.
{"formula": "KBa4Ti5O14F", "space_group": "P4/mmm", "property": "Bader charges", "method": {"name": "r²SCAN, with Bader's analysis of the density", "program": "our DFT code", "known_error": "In our tests on over 100 crystals, our DFT code's and VASP's mean charges of an element differed by 0.01 e in the median, and by about 0.3 e at most, in perchlorates, where our DFT code's match a calculation with all the electrons."}, "notes": ["A Bader charge is not an oxidation state: in a salt it's usually smaller, and in an alloy it also counts how the atoms share the space.", "Our own script averages the atoms' charges, and gives any maximum of the density on a bond between two like atoms of a non-metal or metalloid to those atoms.", "The remaining notes are on the crystal's structure and ground state.", "The gap in r²SCAN is typically 20 to 30% too narrow, by our tests."], "structure": {"cell": {"a": 3.968, "c": 20.101}, "sites": [["K", "1a", 0, 0, 0], ["Ba", "2g", 0, 0, 0.1983], ["Ba", "2g", 0, 0, 0.3999], ["Ti", "1d", 0.5, 0.5, 0.5], ["Ti", "2h", 0.5, 0.5, 0.1044], ["Ti", "2h", 0.5, 0.5, 0.301], ["O", "2e", 0, 0.5, 0.5], ["O", "2h", 0.5, 0.5, 0.2003], ["O", "2h", 0.5, 0.5, 0.4001], ["O", "4i", 0, 0.5, 0.1016], ["O", "4i", 0, 0.5, 0.3006], ["F", "1c", 0.5, 0.5, 0]], "relaxed_in": "r²SCAN", "starting_structure": "a calculated one from the Materials Project"}, "values": {"mean_charges_e": {"K": 0.86, "Ba": 1.57, "Ti": 2.33, "O": -1.28, "F": -0.81}, "mean_basin_volumes_Å3": {"K": 16.2, "Ba": 20.0, "Ti": 7.0, "O": 12.3, "F": 12.6}}, "ground_state": {"method": "r²SCAN", "program": "our DFT code", "energy_above_hull_meV_per_atom": 27, "magnetic_order": "none"}, "run_times": {"this_property": ["Our DFT code, r²SCAN single point with Bader charges (25 atoms, 128 k-points): 41 s on 4 vCPUs (Intel Xeon)."]}}